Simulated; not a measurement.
{"formula": "La3RhPd2", "space_group": "Cmmm", "property": "plasma frequency and Fermi velocity", "method": {"name": "r²SCAN", "program": "The DFT code and BoltzTraP2 26.3.1", "known_error": "In our tests on 28 metals, its plasma frequencies missed the measured ones by 13% in the median and were mostly too high, most of all in the magnets Fe and FeSn, at 1.7 and 2.6 times the measured."}, "notes": ["BoltzTraP2 interpolated the bands from 5941 irreducible k-points. The sums over the Fermi surface are at 300 K, without spin–orbit coupling. The plasma frequency is Drude's, unscreened. All electrons are taken to have one mean free path λ, which isn't calculated. Correlations that make electrons heavier are left out."], "structure": {"cell": {"a": 5.149, "b": 15.381, "c": 7.297}, "sites": [["La", "4k", 0, 0, 0.2428], ["La", "8n", 0, 0.3298, 0.2422], ["Rh", "4i", 0, 0.1683, 0], ["Pd", "2b", 0.5, 0, 0], ["Pd", "2c", 0.5, 0, 0.5], ["Pd", "4j", 0, 0.1608, 0.5]], "relaxed_in": "r²SCAN", "starting_structure": "a calculated one from the Alexandria database"}, "values": {"plasma_frequency_eV": 4.35, "rms_fermi_velocity_1e5_m_per_s": 5.39, "resistivity_times_mean_free_path_1e-16_ohm_m2": 14.8, "lowest_plasma_frequency_eV": 4.14, "highest_plasma_frequency_eV": 4.56, "resistivity_times_mean_free_path_along_best_axis_1e-16_ohm_m2": 14.1, "resistivity_times_mean_free_path_along_worst_axis_1e-16_ohm_m2": 15.8}, "ground_state": {"method": "r²SCAN", "program": "dft", "energy_above_hull_meV_per_atom": 84, "magnetic_order": "none"}, "notes_on_the_results": {"notes": ["The plasma frequency is 4.56 eV along c, 4.33 along a and 4.14 along b, with a root mean square of 4.35. On their own k-mesh, these sums have 0.60 states per eV and atom at the Fermi level.", "The resistivity times λ is 14.1 × 10⁻¹⁶ Ω m² along c, 14.6 along a and 15.8 along b, with a harmonic mean of 14.8."]}, "run_times": {"this_property": ["r²SCAN single point with band energies, 19 runs (12 atoms, 160 k-points): from 10 s (bands at 60 k-points) to 86 s (bands at 849 k-points) on 16 vCPUs, summing to 15 min.", "BoltzTraP2, band interpolation and Boltzmann transport, 5 runs (12 atoms, 8 bands): from 3 s (60 irreducible k-points) to 33 s (2,169 irreducible k-points) on 4 vCPUs (AMD EPYC), summing to 51 s.", "BoltzTraP2, band interpolation and Boltzmann transport (12 atoms, 8 bands, 5,941 irreducible k-points): 1.7 min on 32 vCPUs (AMD EPYC).", "Together these used 5.0 vCPU-hours."]}}